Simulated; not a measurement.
{"formula": "BaSrTcO4", "space_group": "I4mm", "property": "refractive index and optical absorption", "method": {"name": "r²SCAN by independent particles, moved to HSE06's gap, without excitons, local fields, phonons or spin–orbit coupling", "program": "dft", "known_error": "We have no test on magnets, and in our tests on 54 other crystals with direct gaps over 1.2 eV, it missed the refractive index measured below the gap by 3% on average."}, "notes": ["In a magnet one shift for all transitions is crude, and those within an ion's own shell, which colour many such crystals, are missing.", "The onsets share the error of HSE06's gap. In our one test on a magnet of a 4d or 5d metal HSE06's gap was about 2 eV wider than the measured one, and in 44 magnetic insulators of 3d metals it missed by 0.7 eV on average.", "The remaining notes are on the crystal's structure and ground state.", "r²SCAN can choose the wrong magnetic order, or give one to a crystal that really has none."], "caution": "The crystal's structure or ground state is in some doubt; see the notes after the results.", "values": {"refractive_index_at_long_wavelengths": 2.24, "electronic_permittivity": 5.01, "refractive_index_at_589_nm": 2.37, "refractive_index_at_589_nm_by_polarisation": {"across c": 2.45, "along c": 2.2}, "birefringence_at_long_wavelengths": 0.147, "birefringence_at_589_nm": 0.249, "abbe_number": 10, "onset_of_direct_absorption_at_1_per_μm_eV": 3.33, "onset_above_band_gap_eV": 0.48, "onset_of_direct_absorption_at_10_per_μm_eV": 3.41, "direct_absorption_at_589_nm_per_μm": 0, "efficiency_of_an_ideal_solar_cell_0.5_μm_thick_by_direct_absorption_percent": 1.8}, "structure": {"cell": {"a": 3.978, "c": 13.055}, "sites": [["Ba", "2a", 0, 0, 0], ["Sr", "2a", 0, 0, 0.2912], ["Tc", "2a", 0, 0, 0.6494], ["O", "2a", 0, 0, 0.4892], ["O", "2a", 0, 0, 0.8042], ["O", "4b", 0, 0.5, 0.153]], "relaxed_in": "r²SCAN", "starting_structure": "a calculated one from the Alexandria database"}, "ground_state": {"method": "r²SCAN", "program": "dft", "energy_above_hull_meV_per_atom": 13, "magnetic_order": "antiferromagnetic"}, "notes_on_the_results": {"notes": ["Every transition is moved up by 1.33 eV, which makes the least direct gap 3.27 eV, as in HSE06. The band gap in HSE06 is 2.85 eV, and without phonons nothing is absorbed between the two.", "The transition across r²SCAN's least direct gap is forbidden or nearly so: its Kane energy 2|p|²/m is under 0.01 eV. The first transition at that point whose mean Kane energy is 1 eV or more lies 0.25 eV higher.", "Some polarisation reaches 1 per μm at 3.32 eV, and at 3.40 eV all of them do, a spread of 0.08 eV. By axis, it is first reached at 3.32 eV across c and 3.40 eV along c.", "Up to 10 eV, the mean ε₂, smoothed by 0.1 eV, has peaks of 11 at 3.6 eV, 4.3 at 6.5 eV and 6.7 at 8.4 eV.", "Sunlight (AM1.5G) offers 2.7 mA/cm² above the band gap of 2.85 eV, of which a film 500 nm thick on a mirror, with no reflection at its front, absorbs 0.8 by direct transitions. With only the radiative loss of a perfect absorber with that gap, a film's efficiency would be 1.8%. With so indirect a gap a real film also absorbs with a phonon's help, as silicon does, and could be far more efficient.", "The remaining notes are on the crystal's structure and ground state.", "Without a U, the gap in r²SCAN of a compound with moments on an open d shell can be several times too narrow."]}, "run_times": {"this_property": ["HSE06 single point with band energies (14 atoms, 36 k-points, bands at 6 k-points, spin-polarised): 72 s on 16 vCPUs (Intel Xeon).", "r²SCAN single point with independent-particle optics (14 atoms, 200 k-points, 100-point k-mesh for the optics, 133 bands, k·p interpolation between the k-points, spin-polarised): 63 s on 16 vCPUs (Intel Xeon).", "r²SCAN single point with independent-particle optics (14 atoms, 200 k-points, 1 k-point for the optics, 51 empty bands, spin-polarised): 36 s on 16 vCPUs (AMD EPYC).", "Together these used 46 vCPU-minutes."]}}